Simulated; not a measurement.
{"formula": "BeO", "space_group": "P6_3mc", "property": "a dopant's or impurity's charge states, levels and formation energy", "of": {"defect": "As on O's site"}, "series": ["Guests on O's site in BeO (P6_3mc)", "As on O's site in different crystals"], "results": {"r²SCAN": {"method": {"name": "r²SCAN supercell at one k-point, searched from several starting structures in PBEsol, corrected for its size, and set against HSE06's band edges, with the energies of the states that are stable or nearly so from a larger supercell of 224 atoms", "program": "VASP 6.6.1 for the supercells and the alignment of the band edges, and our DFT code for the host's permittivities, gap in HSE06 and competing phases, with our own scripts for the search, the relaxations and the size correction", "known_error": "As it's run here, 23 levels of single acceptors were 0.20 eV from measured ones on average, or 48% of their mean depth, and mostly too deep. It gave no value for 1 more, which may be the harder ones. The tests of the method as it's run here weren't blind: the calculation, and our rules for which values count, were refined after results on those cases had been seen, though nothing was fitted to them. With earlier builds and no larger supercell, a blind test missed our pass mark on 15 acceptors, whose depths were 0.20 eV from measured ones on average (75% of the mean depth), and mostly too large. Formation energies were checked only for 8 interstitial 3d metals in Si, and were 0.43 eV (16%) from measured ones on average, and mostly too low.", "formation_energies": "They are VASP's, all lowered by 0.18 eV, which is our DFT code's difference from it on single points at a charge of 0, each with its own elements. That is because VASP's PAW files here are lighter."}, "values": {"host_band_gap_in_HSE06_eV": 9.56, "stable_charges": [5, 3, 2, 1, 0, -1], "further_charges_may_be_stable": true, "transition_levels": [{"charges": "+5/+3", "above_valence_band_eV": 2.15, "below_conduction_band_eV": 7.41}, {"charges": "+3/+2", "above_valence_band_eV": 2.22, "below_conduction_band_eV": 7.35}, {"charges": "+2/+1", "above_valence_band_eV": 3.04, "below_conduction_band_eV": 6.53}, {"charges": "+1/0", "above_valence_band_eV": 3.82, "below_conduction_band_eV": 5.74}, {"charges": "0/-1", "above_valence_band_eV": 4.82, "below_conduction_band_eV": 4.74}], "formation_energy_with_fermi_level_at_valence_band_top_eV": {"+5": -6.13, "+4": -3.47, "+3": -1.82, "+2": 0.4, "+1": 3.44, "0": 7.26, "-1": 12.08}, "formation_energy_with_fermi_level_in_mid_gap_eV": 7.26, "growth_for_these_energies": {"favours_the_defect": "most", "chemical_potentials_from_elements_at_0_K_eV": {"As": -0.3, "O": -5.85}, "in_equilibrium_with": ["solid Be₃As₂ from our own calculations", "solid BeAs₂ (structure by analogy)"]}, "unpaired_electrons": {"+5": 0, "+3": 2, "+2": 3, "+1": 2, "0": 1, "-1": 0}, "capture_of_a_carrier": {"charge_before": -1, "captures": "hole", "zero_phonon_line_eV": 4.82, "relaxation_energy_eV": 1.12, "mean_phonon_energy_meV": 111, "huang_rhys_factor": 10.2, "classical_barrier_to_nonradiative_capture_eV": 3.05, "emission_peak_if_radiative_eV": 3.7, "emission_width_at_300_K_eV": 0.84}}, "bader_charges": {"method": "Bader's partition of r²SCAN's density in our DFT code, on VASP's structures and spins, in units of e. They are usually much smaller than formal charges.", "by_the_cell's_charge": {"+5": {"nearest_neighbours": [{"element": "O", "count": 3, "mean_charge": -1.49}]}, "+3": {"guest": 0.4, "nearest_neighbours": [{"element": "Be", "count": 4}, {"element": "O", "count": 1, "mean_charge": -1.49}]}, "+2": {"guest": -0.21, "nearest_neighbours": [{"element": "Be", "count": 4}, {"element": "O", "count": 3, "mean_charge": -1.72}]}, "+1": {"guest": -0.89, "nearest_neighbours": [{"element": "Be", "count": 4, "mean_charge": 1.73}]}, "0": {"guest": -1.57, "nearest_neighbours": [{"element": "Be", "count": 4, "mean_charge": 1.72}]}, "−1": {"guest": -2.25, "nearest_neighbours": [{"element": "Be", "count": 4, "mean_charge": 1.71}]}}}, "second_code": {"method": "Our DFT code repeated the stable states in r²SCAN as single points on VASP's structures and spins, with its own PAW files and its own energies of the elements. It then searched each for a lower electronic state, with the spin free and the atoms held. The structures, the band edges, any change in a larger supercell and any hydrogen-like estimate are taken from the first calculation, so those aren't checked.", "levels_above_valence_band": {"(+5/+3)": {"VASP_eV": 2.15, "dft_eV": 2.17, "difference_as_percent_of_the_gap": 0.1}, "(+3/+2)": {"VASP_eV": 2.22, "dft_eV": 2.21, "difference_as_percent_of_the_gap": -0.1}, "(+2/+1)": {"VASP_eV": 3.04, "dft_eV": 3.01, "difference_as_percent_of_the_gap": -0.3}, "(+1/0)": {"VASP_eV": 3.82, "dft_eV": 3.79, "difference_as_percent_of_the_gap": -0.4}, "(0/−1)": {"VASP_eV": 4.82, "dft_eV": 4.79, "difference_as_percent_of_the_gap": -0.4}}, "formation_energy_from_the_elements_in_mid_gap": {"VASP_eV": 12.99, "dft_eV": 12.81, "difference_as_percent": -1.4}, "search_by_charge": {"+5": "It found no state more than 0.05 eV lower.", "+3": "It found no state more than 0.05 eV lower.", "+2": "It found no state more than 0.05 eV lower.", "+1": "It found no state more than 0.05 eV lower.", "0": "It found no state more than 0.05 eV lower.", "−1": "It found no state more than 0.05 eV lower."}}, "g0w0": {"method": "Our DFT code ran G₀W₀ from r²SCAN, without spin–orbit coupling, on the host's own cell, with a k-mesh of 5×5×3, and on the defect's closed shells, with the supercell's 104 sites and one k-point. A closed shell's quasiparticle gives the level with the atoms held, and our own code corrects that for the cell's size, taking its charge as a point. VASP's energy of the relaxation that follows is added where an electron leaves, and subtracted where one arrives. A level that takes several electrons at once is the mean of its steps. These levels weren't converged in the cell's size or checked against measurements, and a d or f level can depend strongly on the functional from which G₀W₀ starts.", "host's_gap_eV": 11.27, "levels": {"(0/−1)": {"r²SCAN's_level_as_percent_of_HSE06's_gap": 50, "G₀W₀'s_level_above_its_valence_band_eV": 5.61, "as_percent_of_its_gap": 50, "steps": [{"from_charge": -1, "to_charge": 0, "G₀W₀'s_level_with_the_atoms_held_eV": 4.57, "r²SCAN's_relaxation_energy_eV": 1.12, "change_in_a_larger_supercell_eV": -0.08}]}}}}, "HSE06": {"method": {"name": "HSE06 supercell at one k-point, with the atoms relaxed from where r²SCAN left them after a search in PBEsol, and corrected for its size, with r²SCAN's changes of energy in a larger supercell of 224 atoms", "program": "Our DFT code, after the semilocal runs in VASP 6.6.1, with our own scripts for the search, the relaxations and the size correction", "known_error": "As it's run here, 22 levels of single acceptors were 0.12 eV from measured ones on average, or 29% of their mean depth. It gave no value for 2 more, which may be the harder ones. The tests of the method as it's run here weren't blind: the calculation, and our rules for which values count, were refined after results on those cases had been seen, though nothing was fitted to them."}, "values": {"host_band_gap_eV": 9.56, "stable_charges": [5, 3, 2, 1, 0, -1], "further_charges_may_be_stable": true, "transition_levels": [{"charges": "+5/+3", "above_valence_band_eV": 2.18, "below_conduction_band_eV": 7.38}, {"charges": "+3/+2", "above_valence_band_eV": 2.19, "below_conduction_band_eV": 7.37}, {"charges": "+2/+1", "above_valence_band_eV": 2.89, "below_conduction_band_eV": 6.68}, {"charges": "+1/0", "above_valence_band_eV": 3.63, "below_conduction_band_eV": 5.93}, {"charges": "0/-1", "above_valence_band_eV": 4.63, "below_conduction_band_eV": 4.93}], "capture_of_a_carrier": {"charge_before": 0, "captures": "electron", "zero_phonon_line_eV": 4.93, "relaxation_energy_eV": 1.17, "mean_phonon_energy_meV": 109, "huang_rhys_factor": 10.7, "classical_barrier_to_nonradiative_capture_eV": 3.01, "emission_peak_if_radiative_eV": 3.76, "emission_width_at_300_K_eV": 0.85}}}, "DD-RSH-CAM": {"method": {"name": "DD-RSH-CAM supercell at one k-point, with the atoms relaxed from where r²SCAN left them after a search in PBEsol, and corrected for its size, with r²SCAN's changes of energy in a larger supercell of 224 atoms", "program": "Our DFT code, after the semilocal runs in VASP 6.6.1, with our own scripts for the search, the relaxations and the size correction", "known_error": "As it's run here, 20 levels of single acceptors were 0.53 eV from measured ones on average, or 122% of their mean depth, and mostly too deep. We count that as a miss. It gave no value for 4 more, which may be the harder ones. The tests of the method as it's run here weren't blind: the calculation, and our rules for which values count, were refined after results on those cases had been seen, though nothing was fitted to them."}, "values": {"host_band_gap_eV": 11.66, "stable_charges": [5, 2, 1, 0, -1], "further_charges_may_be_stable": true, "transition_levels": [{"charges": "+5/+2", "above_valence_band_eV": 3.67, "below_conduction_band_eV": 7.99}, {"charges": "+2/+1", "above_valence_band_eV": 4.29, "below_conduction_band_eV": 7.38}, {"charges": "+1/0", "above_valence_band_eV": 5.03, "below_conduction_band_eV": 6.63}, {"charges": "0/-1", "above_valence_band_eV": 6.04, "below_conduction_band_eV": 5.63}], "capture_of_a_carrier": {"charge_before": -1, "captures": "hole", "zero_phonon_line_eV": 6.04, "relaxation_energy_eV": 1.2, "mean_phonon_energy_meV": 113, "huang_rhys_factor": 10.6, "classical_barrier_to_nonradiative_capture_eV": 4.88, "emission_peak_if_radiative_eV": 4.84, "emission_width_at_300_K_eV": 0.88}}}}, "formation_energy_from_the_elements_in_mid_gap": {"about": "The guest comes from its element at 0 K, and any atom that it replaces returns to its own, so no compound limits their chemical potentials. The Fermi level is in the middle of HSE06's gap, and each method has its own lowest charge there. The elements have r²SCAN's structures and magnetic orders in each method, but for weak moments and moves worth under 0.05 eV, and any change that r²SCAN found in a larger supercell is added in each. Unless it's noted otherwise, the r²SCAN and rev-vdW-DF2 values are VASP's, shifted by our DFT code's difference from it on single points in r²SCAN. The HSE06 value comes from the same code and supercells as its levels, with no dispersion forces. The rev-vdW-DF2 value comes from single points in VASP on r²SCAN's structures and spins, at each charge within 0.5 eV of the lowest in r²SCAN. HSE06's and rev-vdW-DF2's formation energies haven't been checked against measurements. The charge in mid-gap is 0 in r²SCAN, −1 in HSE06, −1 in rev-vdW-DF2.", "r²SCAN": {"program": "VASP, shifted towards our DFT code", "charge": 0, "energy_eV": 12.81}, "HSE06": {"program": "our DFT code", "charge": -1, "energy_eV": 12.31, "by_charge_with_fermi_level_at_valence_band_top_eV": {"+5": -0.61, "+3": 3.75, "+2": 5.94, "+1": 8.83, "0": 12.46, "−1": 17.09}}, "rev-vdW-DF2": {"program": "VASP, shifted towards our DFT code", "charge": -1, "energy_eV": 12.68}, "agreement": {"on_the_sign": "they agree", "spread_eV": 0.5, "spread_as_percent_of_the_mean_size": 4}}, "explaining_quantities": {"about": "These are for the first supercell, and the charges that came out stable, except those whose energy is only an estimate. Each functional relaxes from the last one's structure, and stops once it's predicted to gain under 8 meV more (16 in r²SCAN, after its first step), so distances may be a few hundredths of an Å off its own minimum, or still the last one's. One k-point can split bonds that should be equal, by as much as 6% for a soft centre in a narrow gap, and so a splitting of that size doesn't show a real distortion. A guest's move off its site may be false too. Orbitals are Kohn–Sham ones at the supercell's one k-point, which misses the band edges, and count from that functional's own valence-band top with no correction for the cell's charge, so they aren't transition levels. The nearest atoms needn't all be bonded.", "host_band_edges_on_r²SCAN's_structure_with_the_mean_potentials_aligned": {"r²SCAN": {"valence_band_top_eV": 0.0, "conduction_band_bottom_eV": 8.57}, "HSE06": {"valence_band_top_eV": -0.89, "conduction_band_bottom_eV": 8.67}}, "host_static_permittivity_in_r²SCAN_principal_values": [6.7, 6.7, 7.5], "r²SCAN": {"moments_and_shares": "within VASP's atomic spheres", "nearest_atoms_of_the_replaced_atom_Å": {"Be": [1.64, 1.64, 1.64, 1.65]}, "by_charge": {"+5": {"nearest_atoms_Å": {"O": [1.81, 1.81], "Be": [2.55]}, "guest_off_its_site_Å": 1.24, "largest_move_of_a_host_atom_Å": 2.18, "the_cell's_moment_μB": 0, "highest_filled_orbital": {"eV": -0.27, "percent_on_the_guest": 0}, "lowest_empty_orbital": {"eV": 5.22, "percent_on_the_guest": 51}}, "+3": {"nearest_atoms_Å": {"Be": [2.17, 2.3, 2.3, 2.3]}, "guest_off_its_site_Å": 0.41, "largest_move_of_a_host_atom_Å": 0.99, "the_cell's_moment_μB": 2, "moment_on_the_guest_μB": 0.82, "highest_filled_orbital": {"eV": 1.62, "percent_on_the_guest": 48}, "lowest_empty_orbital": {"eV": 3.35, "percent_on_the_guest": 55}}, "+2": {"nearest_atoms_Å": {"Be": [2.17, 2.18, 2.18, 2.28], "O": [2.63, 2.63, 2.63]}, "guest_off_its_site_Å": 0.19, "largest_move_of_a_host_atom_Å": 0.81, "the_cell's_moment_μB": 3, "moment_on_the_guest_μB": 1.2, "highest_filled_orbital": {"eV": 1.72, "percent_on_the_guest": 48}, "lowest_empty_orbital": {"eV": 3.45, "percent_on_the_guest": 53}}, "+1": {"nearest_atoms_Å": {"Be": [2.02, 2.02, 2.12, 2.24]}, "guest_off_its_site_Å": 0.07, "largest_move_of_a_host_atom_Å": 0.66, "the_cell's_moment_μB": 2, "moment_on_the_guest_μB": 0.78, "highest_filled_orbital": {"eV": 2.59, "percent_on_the_guest": 47}, "lowest_empty_orbital": {"eV": 3.72, "percent_on_the_guest": 51}}, "0": {"nearest_atoms_Å": {"Be": [1.97, 2.0, 2.01, 2.07]}, "guest_off_its_site_Å": 0.08, "largest_move_of_a_host_atom_Å": 0.4, "the_cell's_moment_μB": 1, "moment_on_the_guest_μB": 0.38, "highest_filled_orbital": {"eV": 3.02, "percent_on_the_guest": 47}, "lowest_empty_orbital": {"eV": 4.07, "percent_on_the_guest": 50}}, "-1": {"nearest_atoms_Å": {"Be": [1.95, 1.96, 1.96, 1.97]}, "guest_off_its_site_Å": 0.01, "largest_move_of_a_host_atom_Å": 0.32, "the_cell's_moment_μB": 0, "highest_filled_orbital": {"eV": 3.59, "percent_on_the_guest": 46}, "lowest_empty_orbital": {"eV": 9.19, "percent_on_the_guest": 0}}}}, "HSE06": {"moments_and_shares": "Hirshfeld's and Voronoi's, in our DFT code", "nearest_atoms_of_the_replaced_atom_Å": {"Be": [1.64, 1.64, 1.64, 1.65]}, "by_charge": {"+5": {"nearest_atoms_Å": {"O": [1.8, 1.8], "Be": [2.57]}, "guest_off_its_site_Å": 1.23, "largest_move_of_a_host_atom_Å": 2.19, "the_cell's_moment_μB": 0, "highest_filled_orbital": {"eV": -0.27, "percent_on_the_guest": 0}, "lowest_empty_orbital": {"eV": 6.38, "percent_on_the_guest": 42}}, "+3": {"nearest_atoms_Å": {"Be": [2.18, 2.3, 2.31, 2.32]}, "guest_off_its_site_Å": 0.42, "largest_move_of_a_host_atom_Å": 0.99, "the_cell's_moment_μB": 2, "moment_on_the_guest_μB": 1.08, "highest_filled_orbital": {"eV": 1.92, "percent_on_the_guest": 46}, "lowest_empty_orbital": {"eV": 4.44, "percent_on_the_guest": 48}}, "+2": {"nearest_atoms_Å": {"Be": [2.18, 2.18, 2.18, 2.29], "O": [2.63, 2.63, 2.64]}, "guest_off_its_site_Å": 0.18, "largest_move_of_a_host_atom_Å": 0.82, "the_cell's_moment_μB": 3, "moment_on_the_guest_μB": 1.6, "highest_filled_orbital": {"eV": 1.94, "percent_on_the_guest": 46}, "lowest_empty_orbital": {"eV": 4.48, "percent_on_the_guest": 48}}, "+1": {"nearest_atoms_Å": {"Be": [2.03, 2.04, 2.13, 2.24]}, "guest_off_its_site_Å": 0.07, "largest_move_of_a_host_atom_Å": 0.66, "the_cell's_moment_μB": 2, "moment_on_the_guest_μB": 1.04, "highest_filled_orbital": {"eV": 2.88, "percent_on_the_guest": 43}, "lowest_empty_orbital": {"eV": 4.77, "percent_on_the_guest": 45}}, "0": {"nearest_atoms_Å": {"Be": [2.0, 2.0, 2.01, 2.08]}, "guest_off_its_site_Å": 0.07, "largest_move_of_a_host_atom_Å": 0.41, "the_cell's_moment_μB": 1, "moment_on_the_guest_μB": 0.52, "highest_filled_orbital": {"eV": 3.3, "percent_on_the_guest": 42}, "lowest_empty_orbital": {"eV": 5.13, "percent_on_the_guest": 43}}, "-1": {"nearest_atoms_Å": {"Be": [1.96, 1.96, 1.97, 1.98]}, "guest_off_its_site_Å": 0.01, "largest_move_of_a_host_atom_Å": 0.33, "the_cell's_moment_μB": 0, "highest_filled_orbital": {"eV": 3.86, "percent_on_the_guest": 41}, "lowest_empty_orbital": {"eV": 10.17, "percent_on_the_guest": 0}}}}, "DD-RSH-CAM": {"moments_and_shares": "Hirshfeld's and Voronoi's, in our DFT code", "nearest_atoms_of_the_replaced_atom_Å": {"Be": [1.64, 1.64, 1.64, 1.65]}, "by_charge": {"+5": {"nearest_atoms_Å": {"O": [1.78, 1.78], "Be": [2.56]}, "guest_off_its_site_Å": 1.27, "largest_move_of_a_host_atom_Å": 2.2, "the_cell's_moment_μB": 0, "highest_filled_orbital": {"eV": -0.29, "percent_on_the_guest": 17}, "lowest_empty_orbital": {"eV": 8.83, "percent_on_the_guest": 41}}, "+2": {"nearest_atoms_Å": {"Be": [2.2, 2.2, 2.2, 2.32], "O": [2.64, 2.64, 2.65]}, "guest_off_its_site_Å": 0.17, "largest_move_of_a_host_atom_Å": 0.84, "the_cell's_moment_μB": 3, "moment_on_the_guest_μB": 1.66, "highest_filled_orbital": {"eV": 2.29, "percent_on_the_guest": 48}, "lowest_empty_orbital": {"eV": 6.72, "percent_on_the_guest": 49}}, "+1": {"nearest_atoms_Å": {"Be": [2.03, 2.04, 2.14, 2.26]}, "guest_off_its_site_Å": 0.07, "largest_move_of_a_host_atom_Å": 0.67, "the_cell's_moment_μB": 2, "moment_on_the_guest_μB": 1.08, "highest_filled_orbital": {"eV": 3.4, "percent_on_the_guest": 44}, "lowest_empty_orbital": {"eV": 6.98, "percent_on_the_guest": 46}}, "0": {"nearest_atoms_Å": {"Be": [2.0, 2.0, 2.0, 2.1]}, "guest_off_its_site_Å": 0.07, "largest_move_of_a_host_atom_Å": 0.41, "the_cell's_moment_μB": 1, "moment_on_the_guest_μB": 0.53, "highest_filled_orbital": {"eV": 3.81, "percent_on_the_guest": 43}, "lowest_empty_orbital": {"eV": 7.35, "percent_on_the_guest": 44}}, "-1": {"nearest_atoms_Å": {"Be": [1.97, 1.97, 1.97, 1.98]}, "guest_off_its_site_Å": 0.01, "largest_move_of_a_host_atom_Å": 0.34, "the_cell's_moment_μB": 0, "highest_filled_orbital": {"eV": 4.4, "percent_on_the_guest": 42}, "lowest_empty_orbital": {"eV": 12.34, "percent_on_the_guest": 0}}}}}, "structure": {"host": {"relaxed_in": "r²SCAN", "relaxed_by": "our DFT code", "cell": {"a": 2.691, "c": 4.371}, "sites": [["Be", "2b", "1/3", "2/3", 0], ["O", "2b", "1/3", "2/3", 0.3777]], "starting_structure": "a measured one from the Crystallography Open Database"}, "defect_in_r²SCAN": {"supercell_vectors_Å": [[6.727, 6.991, 0.0], [-2.691, 9.321, 0.0], [4.036, 2.33, 8.741]], "the_16_nearest_atoms_from_the_guest_by_charge_Å": {"+5": [["O", -1.28, -0.8, -0.93], ["O", 1.43, -0.73, -0.83], ["O", 0.11, 1.53, -0.95], ["Be", 1.55, 0.31, -2.0], ["Be", -1.59, -0.98, 1.93], ["Be", 0.09, 1.93, 1.93], ["Be", -2.72, 0.03, -0.41], ["Be", -1.36, 2.41, -0.4], ["Be", -1.28, -2.45, -0.41], ["Be", 1.78, -0.98, 1.94], ["Be", 1.49, 2.41, -0.38], ["Be", 1.45, -2.44, -0.41], ["O", -2.6, -0.02, 1.23], ["O", -1.24, 2.32, 1.23], ["O", -1.26, -2.33, 1.23], ["Be", 2.93, -0.01, -0.29]], "+3": [["O", 0.99, -0.58, -1.51], ["Be", 1.6, -0.94, 1.12], ["Be", -1.87, -0.89, 1.0], ["Be", -0.24, 0.15, -2.28], ["Be", -0.16, 2.07, 1.0], ["O", -1.58, -0.68, -1.93], ["O", -0.19, 1.71, -1.94], ["O", 2.6, 0.08, 0.41], ["O", 1.21, -2.3, 0.4], ["O", 1.2, 2.48, 0.35], ["O", -1.56, -2.28, 0.35], ["Be", 2.57, 0.14, -1.25], ["Be", 1.15, -2.3, -1.25], ["O", -2.89, 0.09, 0.34], ["O", -1.51, 2.46, 0.34], ["O", 1.21, -0.7, 2.59]], "+2": [["Be", 1.71, -1.0, 0.89], ["Be", -1.73, -0.99, 0.88], ["Be", -0.01, 1.99, 0.88], ["Be", 0.0, 0.0, -2.28], ["O", -1.4, -0.8, -2.08], ["O", 1.39, -0.8, -2.08], ["O", -0.01, 1.61, -2.08], ["O", 1.37, -2.37, 0.19], ["O", 2.74, -0.02, 0.19], ["O", 1.36, 2.38, 0.19], ["O", -2.75, 0.0, 0.19], ["O", -1.36, 2.39, 0.19], ["O", -1.4, -2.37, 0.19], ["O", 1.37, -0.8, 2.4], ["O", -0.01, 1.59, 2.4], ["O", -1.39, -0.79, 2.4]], "+1": [["Be", 1.6, -1.02, 0.69], ["Be", -0.1, 1.9, 0.71], ["Be", -1.74, -0.97, 0.74], ["Be", -0.01, -0.02, -2.24], ["O", 1.33, 2.36, 0.07], ["O", -0.03, 1.6, -2.21], ["O", -1.41, -0.81, -2.19], ["O", 1.38, -0.83, -2.22], ["O", 2.74, -0.04, 0.07], ["O", -1.43, -2.38, 0.07], ["Be", -0.02, -0.01, 2.78], ["O", 1.36, -0.83, 2.29], ["O", -0.04, 1.59, 2.29], ["O", -2.8, -0.02, 0.07], ["O", -1.41, -0.81, 2.28], ["O", 1.39, -2.47, 0.06]], "0": [["Be", 0.0, -0.01, -1.97], ["Be", -0.1, 1.85, 0.75], ["Be", 1.57, -1.01, 0.75], ["Be", -1.66, -0.95, 0.78], ["O", 1.33, 2.36, 0.08], ["O", 2.74, -0.06, 0.08], ["Be", -0.01, -0.02, 2.75], ["O", -1.42, -0.83, -2.21], ["O", -0.02, 1.61, -2.24], ["O", -1.42, -2.38, 0.09], ["O", 1.4, -0.84, -2.25], ["O", -2.78, -0.03, 0.08], ["O", -1.42, 2.44, 0.08], ["O", 1.4, -2.47, 0.08], ["O", -0.03, 1.62, 2.35], ["O", 1.4, -0.85, 2.36]], "-1": [["Be", -1.6, -0.92, 0.64], ["Be", 1.6, -0.93, 0.65], ["Be", 0.0, 1.85, 0.65], ["Be", 0.0, 0.0, -1.97], ["Be", 0.0, 0.0, 2.59], ["O", -2.81, -0.01, 0.0], ["O", 1.42, -2.43, 0.01], ["O", -1.41, -0.82, -2.3], ["O", 1.4, 2.45, 0.0], ["O", 0.0, 1.63, -2.31], ["O", -1.44, -2.43, 0.0], ["O", 2.83, -0.04, 0.01], ["O", -1.38, 2.47, 0.01], ["O", -1.45, -0.83, 2.29], ["O", 1.41, -0.82, -2.31], ["O", 0.0, 1.67, 2.29]]}}}, "notes": {"on all the methods": ["Charges from +7 to −1 were calculated, in a supercell of 104 atoms whose images lie 9.7 Å apart. There, at one mean-value k-point, away from Γ, VASP relaxed 122 defect structures with PBEsol, and then, with r²SCAN, the best at each charge that the defect held. A relaxation stops, often at its first step in the second functional, once it is predicted to gain under 4 meV more in the first or 8 meV in the second (16 after its first step), and that gain is counted. One that runs out of steps may have up to 50 meV left. The size correction (after Kumagai and Oba) uses a static permittivity of 6.7 to 7.5 by axis. Of the structures in PBEsol, 52 began from random distortions, at charges of +5, +4, +3, +2, +1, 0 and −1. Where PBEsol left other forms near the best there, the lowest few were relaxed in r²SCAN too. Last, nine in PBEsol began from the best structure of a nearby charge. That stage, with its finds carried to nearby charges, lowered the first supercell's own state by 0.79 eV at +5, 0.34 eV at +4 and 0.13 eV at +3.", "No stable state was found at +7, but the search can miss the new bonds by which this As would give up its last two electrons. So a level may be missing, and the formation energy too high.", "Only the nearest neighbours are listed, so longer bonds may be left out.", "Every value leaves out spin–orbit coupling, which in r²SCAN hardly changes the host's gap.", "The host was relaxed with its symmetry kept. On a coarser k-mesh that both codes took, VASP's gap with the supercell's PAW files differs from our DFT code's in HSE06 by +0.000 eV (+0.0%), and in DD-RSH-CAM by −0.006 eV (−0.1%).", "DD-RSH-CAM's share of exact exchange comes from the electronic permittivity in r²SCAN, and wasn't made self-consistent. Fitted to the screening in the random-phase approximation on r²SCAN's bands, its inverse range is 1.55 Å⁻¹.", "The search can still miss a lower structure. In 91 settled defects of a random sample, twelve further random starting structures at each charge that they held lowered the least energy at some Fermi level by over 0.1 eV in 11, in r²SCAN's first supercell. The median of those falls was 0.4 eV (17% of the gap), and the largest 1.9 eV. Counting unstable charges too, 27 of 424 states fell by over 0.1 eV. This record's values include no such further random structures.", "At a charge of +4 and +3, the stage with random starts replaced the search's earlier state, for a gain of under 0.5 eV. That earlier state didn't go on to any larger supercell or hybrid, where it could be the lower. ", "To scale any error here, 0.1 eV is 1% of this crystal's gap in HSE06. The tests and other runs of ours that the methods' notes cite mostly used earlier builds of the programs."], "on r²SCAN": ["Aligned by the mean electrostatic potential, HSE06's valence-band top lies 0.89 eV below r²SCAN's, and its conduction-band bottom 0.10 eV above r²SCAN's, whose gap is 8.57 eV with the supercell's settings. Unless it is said below, a deep level stays put while those edges move, so its depth changes by that edge's shift.", "With r²SCAN, VASP also relaxed the states that are stable or nearly so in a larger supercell, of 224 atoms whose images lie 12.5 Å apart, and corrected them likewise. That changed their energies by −0.16 eV at +5, −0.16 eV at +4, −0.25 eV at +3, −0.18 eV at +2, −0.11 eV at +1, −0.12 eV at 0 and −0.20 eV at −1. The results include those changes, while the structures and the relaxation that follows a capture are the first cell's. Any other charge takes the change of the nearest one that was repeated. Counting from the valence-band top, the first cell alone gave (+5/+2) at 2.18 eV; (+2/+1) at 2.97 eV; (+1/0) at 3.83 eV; (0/−1) at 4.90 eV. A still larger cell might move the formation energy by up to as much again, either way.", "The level (+5/+3) takes more than one electron at once (negative U), and there the charge +4 lies 0.51 eV higher.", "At a charge of −1, it has 4 Be at 1.96 Å, where O had 4 Be at 1.64 Å. At a charge of 0, with one unpaired electron and 48% of the atoms' spin on one As, it has 4 Be at 1.97 to 2.07 Å, where O had 4 Be at 1.64 Å. At a charge of +1, with two unpaired electrons and 53% of the atoms' spin on one As, it has 4 Be at 2.02 to 2.24 Å, where O had 4 Be at 1.64 Å. At a charge of +2, with three unpaired electrons and 54% of the atoms' spin on one As, it has 4 Be at 2.17 to 2.28 Å and 3 O at 2.63 Å, where O had 4 Be at 1.64 Å and 3 O at 2.68 Å, and one Be atom has moved 0.8 Å away from the defect's site. At a charge of +3, with two unpaired electrons and 56% of the atoms' spin on one As, it has 1 O at 1.90 Å and 4 Be at 2.17 to 2.30 Å, where O had 4 Be at 1.64 Å, and lies 0.4 Å off the site, and one Be atom has moved 1.0 Å away from the defect's site.", "At a charge of −1 the defect can capture a hole from the valence-band top, which frees 4.82 eV. The atoms then move, by 1.1 amu^½ Å in mass-weighted distance, and give 1.12 eV to phonons, so the emission peaks at 3.70 eV. Of that relaxation, 0.44 eV is the correction for the cell's size, mostly for the ions' polarisation beyond it. The motion and its forces are only those within the cell. By the forces that set off that motion, the phonons' mean energy is 111 meV, and so the Huang–Rhys factor is 10. That makes the band 0.83 eV wide at half its height in the cold, and 0.84 eV at 300 K. The two states' parabolas cross 3.0 eV up, which is the classical barrier to capture without light. Any error in HSE06's gap passes into these energies. Stiff modes rule the phonons' mean energy, so the Huang–Rhys factor is a lower bound. The hole is taken from its band's edge, though by this method it first traps itself in this crystal, by 0.62 eV, which would lower the zero-phonon line by as much. In our tests of an earlier version of this method in GaN, emission peaks were 0.15 to 0.9 eV too low, or 4 to 26% of its gap.", "At a charge of +5 the correction for the cell's size is 7.1 eV. It takes the charge as a point, and hasn't been tested here at so high a charge, so what rests on that state is less sure than usual.", "With the Fermi level at the valence-band top, the formation energy is −2.22 eV at a charge of +7 and −1.68 eV at +6. By these runs those charges are never stable, and in a larger cell the defect may not keep them.", "O₂ is taken as no richer than at 1000 K and 1 bar, and all else is at 0 K. With the Fermi level less than 1.23 eV above the valence-band top its energy is below zero, so it would form until it had pushed the Fermi level back.", "The supercell's shape and volume were held, and the strain around this As reaches its images, so the formation energies may be too high or too low.", "The size correction reaches 7.1 eV in the first supercell, so the energy at a charge of +5, +4 and +3 is less sure. Its structure at a charge of +5 isn't described here, and may differ by bonds that are broken or made. HSE06 often makes so wide a gap too narrow, by a few tenths of an eV or, in the widest, by over 2 eV, so levels may lie further from one edge or both than is given, and one just inside the true gap may be missed. The edges' error also passes into the formation energies of charged states, and of those with a shallow or localised carrier.", "The chemical potentials rest on energies at 0 K in r²SCAN, by our DFT code, of the elements, the host and any competing phases, each relaxed within its symmetry and searched for lower magnetic states in small cells. Those phases were picked from lists of known and predicted crystals by earlier calculations and learned potentials' estimates, so one may have been missed. Unmeasured cells that seem to be only the host with a little of the guest weren't counted.", "The potentials depend on a compound of which our lists have no measured structure. If it isn't really so stable, the defect would usually cost less."], "on HSE06": ["Our DFT code then relaxed the perfect cell and nine of the defect's structures in HSE06, on the same lattice. The perfect cell's atoms hardly moved. The valence-band top and the gap of 9.56 eV are HSE06's by our DFT code for the crystal's own cell, whose atoms were relaxed likewise, but on a k-mesh and with its symmetry kept. That hardly changed the gap.", "At each structure's end our DFT code searched for a lower electronic state, with the net spin free. The atoms were held in that search, so it can miss a state that is lower only once they have moved. For the states that count it found none more than 0.03 eV lower.", "With r²SCAN, VASP also relaxed the states that are stable or nearly so in a larger supercell, of 224 atoms whose images lie 12.5 Å apart, and corrected them likewise. That changed their energies by −0.16 eV at +5, −0.16 eV at +4, −0.25 eV at +3, −0.18 eV at +2, −0.11 eV at +1, −0.12 eV at 0 and −0.20 eV at −1. HSE06 wasn't run in that cell, and its energies at those charges are given the same changes. Any other charge takes the change of the nearest one that was repeated.", "As the Fermi level rises through the gap, the defect's charge goes from +5 to +3, then +2, then +1, then 0, then −1. (+5/+3) lies 2.18 eV above the valence-band top and 7.38 eV below the conduction-band bottom. It takes more than one electron at once (negative U), and there the charge +4 lies 0.50 eV higher. (+3/+2) lies 2.19 eV above the valence-band top and 7.37 eV below the conduction-band bottom. (+2/+1) lies 2.89 eV above the valence-band top and 6.68 eV below the conduction-band bottom. (+1/0) lies 3.63 eV above the valence-band top and 5.93 eV below the conduction-band bottom. (0/−1) lies 4.63 eV above the valence-band top and 4.93 eV below the conduction-band bottom.", "Counting from the valence-band top, the study from r²SCAN's energies, in the same gap, has (+5/+3) at 2.16 eV; (+3/+2) at 2.22 eV; (+2/+1) at 3.04 eV; (+1/0) at 3.82 eV; (0/−1) at 4.82 eV.", "At a charge of −1, it has 4 Be at 1.97 Å, where O had 4 Be at 1.64 Å. At a charge of 0, with one unpaired electron and 52% of the atoms' spin on one As, it has 4 Be at 2.00 to 2.08 Å, where O had 4 Be at 1.64 Å. At a charge of +1, with two unpaired electrons and 52% of the atoms' spin on one As, it has 4 Be at 2.03 to 2.24 Å, where O had 4 Be at 1.64 Å. At a charge of +2, with three unpaired electrons and 53% of the atoms' spin on one As, it has 4 Be at 2.18 to 2.29 Å and 3 O at 2.63 Å, where O had 4 Be at 1.64 Å and 3 O at 2.68 Å, and one Be atom has moved 0.8 Å away from the defect's site.", "The defect's own relaxation in HSE06 gained 0.02 eV at +7, 0.02 eV at +6, 0.02 eV at +5, 0.03 eV at +4, 0.02 eV at +3, 0.01 eV at +2, 0.01 eV at +1, 0.02 eV at 0 and 0.00 eV at −1.", "At a charge of 0 the defect can capture an electron from the conduction-band bottom, which frees 4.93 eV. The atoms then move, by 1.1 amu^½ Å in mass-weighted distance, and give 1.17 eV to phonons, so the emission peaks at 3.76 eV. Of that relaxation, 0.43 eV is the correction for the cell's size, mostly for the ions' polarisation beyond it. The motion and its forces are only those within the cell. By the forces that set off that motion, the phonons' mean energy is 109 meV, and so the Huang–Rhys factor is 11. That makes the band 0.84 eV wide at half its height in the cold, and 0.85 eV at 300 K. The two states' parabolas cross 3.0 eV up, which is the classical barrier to capture without light. Any error in HSE06's gap passes into these energies. Stiff modes rule the phonons' mean energy, so the Huang–Rhys factor is a lower bound. This hybrid's light, as it's calculated here, wasn't checked against measurement.", "At a charge of +5 the correction for the cell's size is 6.1 eV. It takes the charge as a point, and hasn't been tested here at so high a charge, so what rests on that state is less sure than usual.", "HSE06 often makes so wide a gap too narrow, by a few tenths of an eV or, in the widest, by over 2 eV, so levels may lie further from one edge or both than is given, and one just inside the true gap may be missed."], "on DD-RSH-CAM": ["Our DFT code then relaxed the perfect cell and nine of the defect's structures in DD-RSH-CAM, on the same lattice. The perfect cell's atoms hardly moved. The valence-band top and the gap of 11.66 eV are DD-RSH-CAM's by our DFT code for the crystal's own cell, whose atoms were relaxed likewise, but on a k-mesh and with its symmetry kept. That narrowed the gap by 0.01 eV. DD-RSH-CAM's share of exact exchange falls from 100% at short range to 34% at long range, which is the inverse of the crystal's electronic permittivity, and is half way between at 0.3 Å.", "At each structure's end our DFT code searched for a lower electronic state, with the net spin free. The atoms were held in that search, so it can miss a state that is lower only once they have moved. For the states that count it found none more than 0.03 eV lower.", "With r²SCAN, VASP also relaxed the states that are stable or nearly so in a larger supercell, of 224 atoms whose images lie 12.5 Å apart, and corrected them likewise. That changed their energies by −0.16 eV at +5, −0.16 eV at +4, −0.25 eV at +3, −0.18 eV at +2, −0.11 eV at +1, −0.12 eV at 0 and −0.20 eV at −1. DD-RSH-CAM wasn't run in that cell, and its energies at those charges are given the same changes. Any other charge takes the change of the nearest one that was repeated.", "As the Fermi level rises through the gap, the defect's charge goes from +5 to +2, then +1, then 0, then −1. (+5/+2) lies 3.67 eV above the valence-band top and 7.99 eV below the conduction-band bottom. It takes more than one electron at once (negative U), and there the charge +4 lies 0.59 eV higher and +3 lies 0.02 eV higher. (+2/+1) lies 4.29 eV above the valence-band top and 7.38 eV below the conduction-band bottom. (+1/0) lies 5.03 eV above the valence-band top and 6.63 eV below the conduction-band bottom. (0/−1) lies 6.04 eV above the valence-band top and 5.63 eV below the conduction-band bottom.", "Counting from the valence-band top, the study from r²SCAN's energies, in HSE06's gap of 9.6 eV, has (+5/+3) at 2.16 eV; (+3/+2) at 2.22 eV; (+2/+1) at 3.04 eV; (+1/0) at 3.82 eV; (0/−1) at 4.82 eV. That puts (+5/+3) 7.41 eV, (+3/+2) 7.35 eV, (+2/+1) 6.53 eV, (+1/0) 5.74 eV and (0/−1) 4.75 eV below HSE06's conduction-band bottom.", "At a charge of −1, it has 4 Be at 1.97 Å, where O had 4 Be at 1.64 Å. At a charge of 0, with one unpaired electron and 53% of the atoms' spin on one As, it has 4 Be at 2.00 to 2.10 Å, where O had 4 Be at 1.64 Å. At a charge of +1, with two unpaired electrons and 54% of the atoms' spin on one As, it has 4 Be at 2.03 to 2.26 Å, where O had 4 Be at 1.64 Å. At a charge of +2, with three unpaired electrons and 56% of the atoms' spin on one As, it has 4 Be at 2.20 to 2.32 Å and 3 O at 2.64 Å, where O had 4 Be at 1.64 Å and 3 O at 2.68 Å, and one Be atom has moved 0.8 Å away from the defect's site.", "At a charge of +7 it can rearrange, but the best such structure that was found misses being stable by 0.30 eV where it comes nearest: it has 5 O at 1.64 to 1.95 Å, where O had 4 Be at 1.64 Å (of which 4 Be are now 2.52 to 2.81 Å away), and lies 1.4 Å off the site, and one O atom has moved 2.4 Å towards the defect's site.", "The defect's own relaxation in DD-RSH-CAM gained 0.13 eV at +7, 0.10 eV at +6, 0.07 eV at +5, 0.09 eV at +4, 0.06 eV at +3, 0.03 eV at +2, 0.02 eV at +1, 0.03 eV at 0 and 0.01 eV at −1.", "At a charge of −1 the defect can capture a hole from the valence-band top, which frees 6.04 eV. The atoms then move, by 1.0 amu^½ Å in mass-weighted distance, and give 1.20 eV to phonons, so the emission peaks at 4.84 eV. Of that relaxation, 0.45 eV is the correction for the cell's size, mostly for the ions' polarisation beyond it. The motion and its forces are only those within the cell. By the forces that set off that motion, the phonons' mean energy is 113 meV, and so the Huang–Rhys factor is 11. That makes the band 0.87 eV wide at half its height in the cold, and 0.88 eV at 300 K. The two states' parabolas cross 4.9 eV up, which is the classical barrier to capture without light. Any error in DD-RSH-CAM's gap passes into these energies. Stiff modes rule the phonons' mean energy, so the Huang–Rhys factor is a lower bound. This hybrid's light, as it's calculated here, wasn't checked against measurement.", "At a charge of +5 the correction for the cell's size is 6.1 eV. It takes the charge as a point, and hasn't been tested here at so high a charge, so what rests on that state is less sure than usual.", "In our tests on oxides of Zn, Cd or main-group metals, DD-RSH-CAM's gap was usually wider than the measured one, in nine of them by 0.7 eV on average. So this gap may be too wide, and levels may lie nearer one edge or both than is given."]}, "run_times": ["HSE06 single point, with a search for lower states, in our DFT code, 2 runs (104 atoms): 123 to 182 s each on 8 vCPUs (AMD EPYC, Intel Xeon).", "HSE06 relaxation, with a search for lower states, in our DFT code, 10 runs (104 atoms): 61 to 1,410 s each on 8 vCPUs (AMD EPYC, Intel Xeon).", "HSE06 band edges of the host in our DFT code, 2 runs (4 atoms): 5 to 6 s each on 16 vCPUs (AMD EPYC).", "HSE06 relaxation of the host's own cell in our DFT code (4 atoms): 7 s on 8 vCPUs (AMD EPYC).", "DD-RSH-CAM single point, with a search for lower states, in our DFT code, 2 runs (104 atoms): 230 to 3,187 s each on 8 vCPUs (AMD EPYC, Intel Xeon).", "DD-RSH-CAM relaxation, with a search for lower states, in our DFT code, 10 runs (104 atoms): 119 to 2,408 s each on 8 vCPUs (AMD EPYC, Intel Xeon).", "DD-RSH-CAM band edges of the host in our DFT code (4 atoms): 6 s on 16 vCPUs (AMD EPYC).", "DD-RSH-CAM relaxation of the host's own cell in our DFT code (4 atoms): 14 s on 8 vCPUs (AMD EPYC).", "DD-RSH-CAM band edges of the host in our DFT code (4 atoms): 28 s on 8 vCPUs (Intel Xeon).", "HSE06 single point of a reference in our DFT code, 2 runs (2 atoms): 10 to 57 s each on 8 vCPUs (AMD EPYC).", "r²SCAN single point, with a search for lower states, in our DFT code, 7 runs (104 atoms): 41 to 165 s each on 8 vCPUs (Intel Xeon).", "r²SCAN single point of a reference in our DFT code, 2 runs (2 atoms): 6 to 9 s each on 8 vCPUs (AMD EPYC).", "G₀W₀ of the host in our DFT code (4 atoms): 12 s on 16 vCPUs (Intel Xeon).", "G₀W₀ of a doped supercell in our DFT code (104 atoms): 160 s on 16 vCPUs (Intel Xeon)."]}